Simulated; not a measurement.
{"formula": "Dy3GaS6", "space_group": "Cmc2_1", "property": "relaxed structure and formation energy", "method": {"name": "r²SCAN", "program": "our DFT code", "known_error": "On compounds of trivalent lanthanides with 4f in the core in our tests, it missed measured volumes by 1.5% and five formation enthalpies by 0.1 eV per atom on average. Its competing phases and elements may have used any of our builds. Put on one zero, their energies agreed within 0.13 meV per atom in nine of ten, but about one magnetic run in fifty ended in another state."}, "notes": ["A learned potential took the relaxation's first steps, and DFT finished it. No distortion of lower symmetry was looked for, except any that an order of spins or orbitals brings, so the crystal may be unstable against one.", "The hull is built from a list of measured and predicted phases of these elements, in the same method. Most of those were relaxed by a learned potential and then loosely by DFT, which in a few left the potential's cell as it was.", "A label such as Dy1 counts that element's sites, in the structure's order.", "Our list of phases has no other structure of this formula, so none was compared.", "Dy is calculated as trivalent, with its 4f electrons held in the core, so their moment and levels are left out. Its PAW file is pslibrary's, regenerated with an added f projector that was set by agreement with VASP.", "Holding 4f in the core leaves false steps in formation energy from one lanthanide to the next. The energy above the hull mostly cancels these steps. A frozen 4f shell overstates the lanthanides' contraction. In our r²SCAN tests against measured cells, insulators' volumes were typically 2% too large with Pr or Nd and 1 to 2% too small with Dy to Tm, against 0.5% too large with Y, La or Lu.", "The gap in r²SCAN is usually too narrow, but the 4f levels that are left out, above all Pr's and Tb's, can really lie inside a wide gap, and make the real one narrower still."], "values": {"formation_energy_eV_per_atom": -2.023, "energy_above_hull_meV_per_atom": 0, "band_gap_eV": 2.46, "gap_is_direct": false, "least_direct_gap_eV": 2.5, "density_g_per_cm3": 5.47, "volume_Å3_per_atom": 22.75, "magnetic_order_without_4f_moments": "none", "dimensions_of_bonding": 3, "is_polar": true, "nearest_neighbours_Å": {"Ga–S": 2.26, "Dy–S": 2.67}, "neighbours": {"Dy1 and Dy2": "7 S at 2.67 to 3.02 Å", "Ga": "4 S (1 at 2.26, 2 at 2.28 and 1 at 2.32 Å) [GaS₄ tetrahedron, angles 99 to 119°]", "S1 and S4": "1 Ga at 2.26 to 2.28 Å and 3 Dy at 2.76 to 3.02 Å", "S2": "1 Ga at 2.32 Å and 4 Dy at 2.95 Å", "S3": "4 Dy at 2.67 to 2.77 Å"}, "shortest_distances_of_other_pairs_Å": {"Dy–Ga": 3.59, "Dy–Dy": 3.94}, "lowest_mixture_of_other_formulas": [{"formula": "Dy2S3", "space_group": "Ia-3", "share_of_atoms": 0.75, "formation_energy_eV_per_atom": -2.412, "structure_is_by_analogy": true}, {"formula": "Ga2S3", "space_group": "Cc", "share_of_atoms": 0.25, "formation_energy_eV_per_atom": -0.813, "structure_is_from": "the Materials Project"}], "energy_above_that_mixture_meV_per_atom": -11}, "measured": ["Measured: band gap 2.8 eV (powder, optical absorption edge).", "Measured: density 5.58 g/cm³ (orthorhombic, X-ray density)."], "structure": {"cell": {"a": 10.668, "b": 13.246, "c": 6.44}, "sites": [["Dy", "4a", 0, 0.0981, 0], ["Dy", "8b", 0.1847, 0.4005, 0.0896], ["Ga", "4a", 0, 0.2992, 0.626], ["S", "4a", 0, 0.2825, 0.2764], ["S", "4a", 0, 0.4593, 0.7704], ["S", "8b", 0.1626, 0.0303, 0.2937], ["S", "8b", 0.1653, 0.2331, 0.8041]], "relaxed_in": "r²SCAN", "before_relaxation": {"source": "a calculated one from the Materials Project", "space_group": "Cmc2_1", "cell": {"a": 10.66, "b": 13.249, "c": 6.439}, "sites": [["Dy", "4a", 0, 0.098, 0], ["Dy", "8b", 0.185, 0.4006, 0.0901], ["Ga", "4a", 0, 0.2991, 0.6262], ["S", "4a", 0, 0.283, 0.2764], ["S", "4a", 0, 0.4592, 0.7707], ["S", "8b", 0.1626, 0.0306, 0.294], ["S", "8b", 0.1653, 0.2328, 0.8043]]}}, "notes_on_the_results": {"notes": ["Through its 7 S, Dy1 shares edges with 8 Dy and 1 Ga, and corners with 2 Dy and 1 Ga. Through its 7 S, Dy2 shares a face with 1 Dy, edges with 5 Dy and 1 Ga, and corners with 5 Dy and 3 Ga. Through its 4 S, Ga shares edges with 3 Dy, and corners with 7 Dy.", "The formation energy is relative to hcp Dy (taken without spin, though weak 5d moments would lower that metal by about 20 meV per atom in r²SCAN with 4f frozen), α-Ga and orthorhombic S₈.", "The relaxed crystal is itself among the listed phases, one from the Materials Project, and the Materials Project or the COD lists a sample in its space group.", "No moments survive from a start with parallel spins.", "The band gap is indirect, from Γ to the zone-boundary point k = (0, 1, 0). The least direct gap lies at the zone-boundary point k = (0, 1, 0). Here k is in the reciprocal axes of the conventional cell."]}, "run_times": {"relaxation_and_ground_state": ["The learned potential PET-OMat, first guess at the structure, which DFT may not use (20 atoms): 7 s on 4 vCPUs (AMD EPYC).", "Our DFT code, r²SCAN single point, 2 runs (20 atoms): 34 s (90 k-points) and 36 s (24 k-points, spin-polarised) on 4 vCPUs (AMD EPYC).", "Our DFT code, r²SCAN relaxation (20 atoms, 24 k-points, 5 steps): 13 s on 16 vCPUs (AMD EPYC).", "Our DFT code, r²SCAN single point with band energies (20 atoms, 24 k-points, bands at 49 k-points): 18 s on 16 vCPUs (AMD EPYC).", "Our DFT code, r²SCAN single point with band energies (20 atoms, 24 k-points, bands at 15 k-points): 27 s on 4 vCPUs (AMD EPYC).", "Together these used 15 vCPU-minutes."]}}